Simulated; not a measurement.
{"formula": "TiTaSe", "space_group": "P4/nmm", "property": "electric field gradients and quadrupole couplings", "method": {"name": "r²SCAN+rVV10", "program": "dft", "known_error": "In our tests on 74 crystals, 83 quadrupole couplings of various elements lay typically 10% from the measured ones, and within 25% four times in five, though small ones can be far off."}, "notes": ["The gradients are for atoms at rest. Vzz is the tensor's principal value of largest size. A coupling is the size of eQVzz/h, for the isotope's tabulated quadrupole moment Q (Stone, IAEA, INDC(NDS)-0833, 2021).", "Spin–orbit coupling is left out, which can move the gradients at and beside Ta. In our tests it moved some heavy elements' by next to nothing, and Bi's in Bi₂Se₃ by over half."], "caution": "Some of these results are doubtful; see the notes after them.", "structure": {"origin_choice": 2, "cell": {"a": 3.352, "c": 9.88}, "sites": [["Ti", "2c", 0.25, 0.25, 0.2489], ["Ta", "2c", 0.25, 0.25, 0.923], ["Se", "2c", 0.25, 0.25, 0.6454]], "relaxed_in": "r²SCAN+rVV10", "starting_structure": "a calculated one from the Alexandria database"}, "values": {"sites": {"Ti": {"Vzz_1e21_V_per_m2": 0.39, "asymmetry": 0.0, "Vzz_axis": "along c", "isotope": "49Ti", "quadrupole_coupling_size_MHz": 2.32, "highest_NQR_line_MHz": 0.498}, "Ta": {"Vzz_1e21_V_per_m2": 15.4, "asymmetry": 0.0, "isotope": "181Ta", "quadrupole_coupling_size_MHz": 1178, "highest_NQR_line_MHz": 252}, "Se": {"Vzz_1e21_V_per_m2": 5.33, "asymmetry": 0.0}}}, "ground_state": {"method": "r²SCAN+rVV10", "program": "dft", "energy_above_hull_meV_per_atom": 20, "magnetic_order": "none"}, "notes_on_the_results": {"notes": ["At Ta and Se, a coarser mesh of k-points may change the gradient by up to a quarter, or by 0.04 × 10²¹ V/m² where it is small."]}, "run_times": {"this_property": ["r²SCAN+rVV10 single point with electric field gradients (6 atoms, 3,468 k-points): 15 s on 16 vCPUs (AMD EPYC).", "r²SCAN+rVV10 single point with electric field gradients (6 atoms, 1,800 k-points): 30 s on 4 vCPUs (AMD EPYC).", "Together these used 6.0 vCPU-minutes."]}}